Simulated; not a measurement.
{"formula": "SrMg11Cu", "space_group": "C2/m", "property": "plasma frequency and Fermi velocity", "method": {"name": "r²SCAN", "program": "The DFT code and BoltzTraP2 26.3.1", "known_error": "In our tests on 28 metals, its plasma frequencies missed the measured ones by 13% in the median and were mostly too high, most of all in the magnets Fe and FeSn, at 1.7 and 2.6 times the measured."}, "notes": ["BoltzTraP2 interpolated the bands from 12157 irreducible k-points. The sums over the Fermi surface are at 300 K, without spin–orbit coupling. The plasma frequency is Drude's, unscreened. All electrons are taken to have one mean free path λ, which isn't calculated. Correlations that make electrons heavier are left out."], "structure": {"cell": {"a": 5.731, "b": 14.566, "c": 7.746, "beta": 109.87}, "sites": [["Sr", "2a", 0, 0, 0], ["Mg", "2c", 0, 0, 0.5], ["Mg", "4e", 0.25, 0.25, 0], ["Mg", "8j", 0.0976, 0.3946, 0.2281], ["Mg", "8j", 0.1798, 0.1732, 0.3604], ["Cu", "2d", 0, 0.5, 0.5]], "relaxed_in": "r²SCAN", "starting_structure": "a calculated one from the Alexandria database"}, "values": {"plasma_frequency_eV": 4.79, "rms_fermi_velocity_1e5_m_per_s": 6.59, "resistivity_times_mean_free_path_1e-16_ohm_m2": 15.4, "lowest_plasma_frequency_eV": 4.52, "highest_plasma_frequency_eV": 5.24, "resistivity_times_mean_free_path_along_best_axis_1e-16_ohm_m2": 13.7, "resistivity_times_mean_free_path_along_worst_axis_1e-16_ohm_m2": 16.7}, "ground_state": {"method": "r²SCAN", "program": "dft", "energy_above_hull_meV_per_atom": 30, "magnetic_order": "none"}, "notes_on_the_results": {"notes": ["The plasma frequency is 5.24 eV at 19° from a, 4.56 along b and 4.52 at 19° from the normal to the ab plane, with a root mean square of 4.79. On their own k-mesh, these sums have 0.47 states per eV and atom at the Fermi level.", "The resistivity times λ is 13.7 × 10⁻¹⁶ Ω m² at 15° from [10−1], 16.1 along b and 16.7 at 3° from [101], with a harmonic mean of 15.4."]}, "run_times": {"this_property": ["r²SCAN single point with band energies, 19 runs (13 atoms, 192 k-points): from 10 s (bands at 77 k-points) to 68 s (bands at 1,737 k-points) on 16 vCPUs (AMD EPYC), summing to 13 min.", "BoltzTraP2, band interpolation and Boltzmann transport, 4 runs (13 atoms, 8 bands): from 5 s (77 irreducible k-points) to 18 s (1,525 irreducible k-points) on 4 vCPUs (AMD EPYC), summing to 39 s.", "BoltzTraP2, band interpolation and Boltzmann transport, 2 runs (13 atoms, 8 bands): 69 s (4,365 irreducible k-points) and 14 min (12,157 irreducible k-points) on 32 vCPUs (AMD EPYC).", "Together these used 11 vCPU-hours."]}}